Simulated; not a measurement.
{"formula": "Na3Ag3CuCl8", "space_group": "C2/m", "property": "orbital make-up of the electronic states", "method": {"name": "r²SCAN+U (U = 3 eV on Cu), with Löwdin's projections of the states", "program": "our DFT code", "known_error": "In our tests on eleven compounds of Cr to Ni, VASP's U, which acts on other orbitals than our DFT code's, gave the d states 1 to 9 points more of the valence edge, in one made the lowest empty state another band's, and moved the d states' centre up by up to 0.4 eV and the anion's p down by up to 0.6 in the five where those were compared, while another choice of orbitals often changes a share by 10 to 60% of itself."}, "notes": ["Our DFT code projects the states on free atoms' orbitals, made orthogonal by Löwdin's method, and our own script averages over energy, so counts and shares are approximate.", "A shell's centre is the mean energy of the middle 80% of its filled states, over all its element's atoms, and its marks are the means around their 10% and 90% points. Its count includes its share of the bonds, so a formally empty shell has one too.", "Energies are from the valence-band top, and states are counted down to −12 eV, or −17 for Cl 3p. A shell may have gaps between its marks, so its centre is a mean and needn't be a level. Weight in a distant band can pull a mark far out, and the centre too.", "The U lowers the filled states of the shell that it acts on and raises the empty ones, so these figures depend on its size.", "The shares of the highest filled and the lowest empty state are means over any states that are degenerate with them. Those within 0.3 eV can differ, since a flatter band nearby can outweigh that state.", "The rest of the states lies in shells that aren't named, such as most elements' outer s, or in no orbital, as between the atoms. Most metals' empty p shells aren't projected on, so their neighbours' counts and shares take in part of that weight.", "The remaining notes are on the crystal's structure and ground state.", "In our tests on five chlorides and bromides, the gap in r²SCAN with a U was up to 1.5 eV too narrow.", "r²SCAN+U can choose the wrong magnetic order, or give one to a crystal that really has none.", "Where Cu is beyond divalent, the gap and the moments can be false: r²SCAN with a U gave both to LaCuO₃, whose films are paramagnetic metals (Wang et al., arXiv:2504.07369, 2025)."], "caution": "The crystal's structure or ground state is in some doubt; see the notes after the results.", "structure": {"cell": {"a": 13.576, "b": 7.829, "c": 7.709, "beta": 123.94}, "sites": [["Na", "2a", 0, 0, 0], ["Na", "4f", 0.25, 0.25, 0.5], ["Ag", "2d", 0, 0.5, 0.5], ["Ag", "4e", 0.25, 0.25, 0], ["Cu", "2b", 0, 0.5, 0], ["Cl", "4i", 0.2459, 0, 0.7551], ["Cl", "4i", 0.2489, 0, 0.2506], ["Cl", "8j", 0.0021, 0.2894, 0.2163]], "relaxed_in": "r²SCAN+U (U = 3 eV on Cu)", "starting_structure": "a calculated one from the Alexandria database"}, "values": {"filled_shells": {"Ag 4d": {"electrons_per_atom": 9.9, "centre_eV": -1.74, "lower_mark_eV": -3.4, "upper_mark_eV": -0.5}, "Cu 3d": {"electrons_per_atom": 9.3, "centre_eV": -4.25, "lower_mark_eV": -5.7, "upper_mark_eV": -2.6}, "Cl 3p": {"electrons_per_atom": 5.6, "centre_eV": -2.8, "lower_mark_eV": -4.3, "upper_mark_eV": -0.9}}, "shares_within_0.3_eV_of_the_valence_band_top_percent": {"Ag 4d": 52, "Cl 3p": 45, "the rest": 2}, "shares_within_0.3_eV_of_the_conduction_band_bottom_percent": {"Cu 3d": 55, "Cl 3p": 41, "Ag 4d": 1, "the rest": 2}, "shares_of_the_highest_filled_state_percent": {"Ag 4d": 51, "Cl 3p": 48, "the rest": 2}, "shares_of_the_lowest_empty_state_percent": {"Cu 3d": 56, "Cl 3p": 40, "Ag 4d": 1, "the rest": 3}}, "ground_state": {"method": "r²SCAN+U", "program": "our DFT code", "energy_above_hull_meV_per_atom": 21, "magnetic_order": "antiferromagnetic"}, "notes_on_the_results": {"notes": ["The remaining notes are on the crystal's structure and ground state.", "The spins lie 7.7 Å or more apart and hardly couple, so they would be paramagnetic at all but the lowest temperatures.", "The electrons with a U may settle in several states, and this is the lowest that a search found in this cell."]}, "run_times": {"this_property": ["Our DFT code, r²SCAN+U single point with density of states (30 atoms, 48 k-points, 245-point k-mesh for the density of states, spin-polarised): 7.4 min on 16 vCPUs (Intel Xeon)."]}}